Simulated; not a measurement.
{"formula": "B4C", "space_group": "R-3m", "property": "self-trapping of a carrier as a small polaron", "of": {"carrier": "hole"}, "method": {"name": "r²SCAN supercell at one k-point, searched from several distortions in PBEsol, with the carrier's self-interaction avoided by taking its energy from an orbital of the distorted, neutral cell and its forces from a run with a twentieth of it, and corrected for the cell's size", "program": "VASP 6.6.1, with our DFT code for the permittivities, and pydefect 0.10.1 for the correction", "known_error": "In 34 cases in oxides and halides, of which only three were free holes, it agreed with measurement on whether a carrier traps itself."}, "notes": ["The remaining notes are on the crystal's structure and ground state.", "A real form can lie above another if it is made at high pressure or temperature. DFT can also misrank two forms, as r²SCAN puts rutile above anatase, and hcp Co above bcc.", "The gap in r²SCAN is typically 20 to 30% too narrow, by our tests."], "values": {"trapping_energy_eV": null}, "structure": {"cell": {"a": 5.632, "c": 12.076}, "sites": [["B", "18h", 0.1079, 0.8921, 0.3861], ["B", "18h", 0.166, 0.834, 0.1404], ["C", "3a", 0, 0, 0], ["C", "6c", 0, 0, 0.1098]], "relaxed_in": "r²SCAN", "starting_structure": "a calculated one from the Alexandria database"}, "ground_state": {"method": "r²SCAN", "program": "our DFT code", "energy_above_hull_meV_per_atom": 78, "magnetic_order": "none"}, "notes_on_the_results": {"notes": ["The supercell has 120 atoms, and its images lie 10.3 Å apart. In that cell, at one mean-value k-point, away from Γ, VASP relaxed seven starting distortions with PBEsol, in which none gave a state that counts as trapped, and then the likeliest of them with r²SCAN. In r²SCAN, at that k-point, the undistorted cell's highest filled orbital is 98% on B, counting only what lies within spheres about the atoms. The hole's level is the energy of the highest filled orbital of the distorted, neutral cell.", "Self-trapping energy: not settled, since the hole keeps mostly to one part of the cell, but no two atoms hold a fifth of its orbital, which is the least that counts as localised here.", "No starting structure that finished left the hole localised.", "The remaining notes are on the crystal's structure and ground state.", "The crystal lies 78 meV per atom above another structure of this formula, one from the Materials Project in space group Cm."]}, "run_times": {"this_property": ["Our DFT code, r²SCAN single point (15 atoms, 80 k-points): 3 s on 4 vCPUs (AMD EPYC).", "Our DFT code, r²SCAN DFPT Γ-point phonons, permittivity and Born charges with their ground state (15 atoms, 175 k-points, further k-points of its own for the field's response): 18 s on 16 vCPUs (AMD EPYC).", "pydefect, finite-size charge corrections: 3 s on 4 vCPUs (AMD EPYC)."]}}